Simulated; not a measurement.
{"formula": "InP", "space_group": "F-43m", "property": "self-trapping of a carrier as a small polaron", "of": {"carrier": "hole"}, "method": {"name": "r²SCAN+rVV10 supercell at one k-point, searched from several distortions in PBEsol, with the carrier's self-interaction avoided by taking its energy from an orbital of the distorted, neutral cell and its forces from a run with a twentieth of it", "program": "VASP 6.6.1, with our DFT code for the permittivities", "known_error": "In 34 cases in oxides and halides, of which only three were free holes, it agreed with measurement on whether a carrier traps itself."}, "notes": ["A starting distortion around a single atom was calculated for P and In."], "caution": "The crystal's structure or ground state is in some doubt; see the notes after the results.", "values": {"trapping_energy_eV": 0.0}, "structure": {"cell": {"a": 5.886}, "sites": [["In", "4a", 0, 0, 0], ["P", "4c", 0.25, 0.25, 0.25]], "relaxed_in": "r²SCAN+rVV10", "starting_structure": "a measured one from the Crystallography Open Database"}, "ground_state": {"method": "r²SCAN+rVV10", "program": "our DFT code", "energy_above_hull_meV_per_atom": 0, "magnetic_order": "none"}, "notes_on_the_results": {"notes": ["The supercell has 54 atoms, and its images lie 12.5 Å apart. In that cell, at one mean-value k-point, away from Γ, VASP relaxed two starting distortions with PBEsol, in which none bound the hole, and then the likeliest of them with r²SCAN+rVV10. In r²SCAN+rVV10, at that k-point, the undistorted cell's highest filled orbital is 76% on P and 24% on In, counting only what lies within spheres about the atoms.", "No self-trapped hole was found. From the likeliest starting structure it spread too far to count as localised in both functionals, even when the forces that it exerts on the atoms were artificially increased. So the trapping energy is given as 0. A large polaron, wider than the cell, isn't ruled out.", "The remaining notes are on the crystal's structure and ground state.", "At its size, the gap in r²SCAN+rVV10 is typically 20 to 40% too narrow, by our tests, and can be under half the real one."]}, "run_times": {"this_property": ["Our DFT code, r²SCAN single point, 2 runs (2 atoms): 2 s (6×6×6 k-mesh) and 3 s (9×9×9 k-mesh) on 4 vCPUs (Intel Xeon).", "Our DFT code, r²SCAN single point with band energies, 2 runs (2 atoms, 6×6×6 k-mesh): 6 s (bands at 8 k-points) and 7 s (bands at 45 k-points) on 4 vCPUs (Intel Xeon).", "Our DFT code, r²SCAN DFPT Γ-point phonons, permittivity and Born charges with their ground state (2 atoms, 432 k-points, 2,000-point k-mesh for the density and further k-points of its own for the field's response): 14 s on 4 vCPUs (AMD EPYC).", "pydefect, finite-size charge corrections: 2 s on 4 vCPUs (Intel Xeon)."]}}